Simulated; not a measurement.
{"formula": "Ag3BO3", "space_group": "R-3c", "property": "point defect", "of": {"defect": "Cd on Ag's site"}, "method": {"name": "HSE06 supercell at one k-point, with the atoms held where r²SCAN left them after a search in PBEsol, and corrected for its size", "program": "VASP 6.6.1, with our DFT code for the band gap and the permittivities, and pydefect 0.10.1 for the correction"}, "notes": ["Charges from +1 to −1 were calculated, in a supercell of 56 atoms whose images lie 9.9 Å apart. There, at one mean-value k-point, away from Γ, VASP relaxed eight defect structures with PBEsol, and then, with r²SCAN, the best at each charge that the defect held. A relaxation stops, often at its first step in the second functional, once it is predicted to gain under 4 meV more in the first or 8 meV in the second, and that gain is counted. One that runs out of steps may have up to 50 meV left. The size correction (after Kumagai and Oba) uses a static permittivity of 9.0 to 14.2 by axis.", "Only the nearest neighbours are listed, so longer bonds may be left out.", "The remaining notes are on the crystal's structure and ground state.", "r²SCAN puts Cu's and Ag's filled d levels too high, so such a compound's gap is typically 0.8 to 1.5 eV too narrow, and can close."], "caution": "Some of these results are doubtful; see the notes after them.", "structure": {"cell": {"a": 9.93, "c": 13.399}, "sites": [["Ag", "36f", 0.0025, 0.4945, 0.1232], ["B", "12c", 0, 0, 0.1252], ["O", "36f", 0.0093, 0.143, 0.1247]], "relaxed_in": "r²SCAN", "starting_structure": "a measured one from the Crystallography Open Database"}, "values": {"host_band_gap_eV": 2.21, "stable_charges": [1, 0, -1], "transition_levels": [{"charges": "+1/0", "above_valence_band_eV": 2.14, "below_conduction_band_eV": 0.07, "kind": "shallow donor"}, {"charges": "0/-1", "above_valence_band_eV": 2.14, "below_conduction_band_eV": 0.07}]}, "ground_state": {"method": "r²SCAN", "program": "our DFT code", "energy_above_hull_meV_per_atom": 0, "magnetic_order": "none"}, "notes_on_the_results": {"notes": ["VASP then ran HSE06 on four of the defect's structures and on the perfect cell, with the atoms held. Those are the states that were stable in r²SCAN or might become so, and the hybrid hasn't tested any other charge. The valence-band top is the perfect cell's highest level, moved by r²SCAN's step from its k-point to the true top, and the gap of 2.2 eV is HSE06's by our DFT code.", "As the Fermi level rises through the gap, the defect's charge goes from +1 to 0, then −1. (+1/0) is shallow: no deeper state of its electron was found, and a hydrogen-like model with a calculated band mass of 0.59 free-electron masses binds it by roughly 0.073 eV. (0/−1) lies 2.14 eV above the valence-band top and 0.07 eV below the conduction-band bottom.", "Counting from the valence-band top, the study from r²SCAN's energies, in the same gap, has (+1/0) at 2.08 eV; (0/−1) at 2.16 eV. That study's energy at a charge of 0 isn't plain r²SCAN's, whose self-interaction tends to spread a carrier. The trapped electron's energy is taken from its orbital, as calculated in the same structure without that carrier. Not all of that study's levels are settled.", "At a charge of +1, it has 4 O at 2.10 to 2.51 Å, where Ag had 2 O at 2.13 Å. At a charge of −1, it has 2 O at 2.30 to 2.40 Å and 2 Ag at 2.71 to 2.76 Å, where Ag had 2 O at 2.13 Å, and lies 0.4 Å off the site.", "These further numbers aren't settled. Another state at a charge of 0 isn't counted, since a carrier has a wide orbital, which in so small a cell gains too much by exchange with itself. If it is counted, then by HSE06's own states, at +1, 0 and −1, (+1/0) lies 0.03 eV inside the conduction band. The energy of so spread an electron depends on the cell. At its one k-point, the perfect crystal's lowest empty level lies 0.57 eV above the conduction-band bottom, and the electron gains up to 0.17 eV by exchange with itself.", "A shallow level's depth isn't the hybrid's own, since the model takes its mass and permittivity from the study in r²SCAN. The level (0/−1) lies so near the conduction-band bottom that the charge −1 may not be stable."], "on_the_method": {"known_error": "Twenty donors' levels were 0.13 eV from measured ones on average, but the eight deeper than 0.1 eV were 0.3 off and the worst 1.2."}}, "run_times": {"this_property": ["Our DFT code, r²SCAN single point (28 atoms, 32 k-points): 12 s on 4 vCPUs (AMD EPYC).", "Our DFT code, HSE06 single point with band energies (28 atoms, 50 k-points, bands at 2 k-points): 3.4 min on 16 vCPUs (AMD EPYC).", "Our DFT code, r²SCAN single point with band energies (28 atoms, 54 k-points, bands at 4 k-points): 17 s on 4 vCPUs (AMD EPYC).", "Our DFT code, r²SCAN DFPT Γ-point phonons, permittivity and Born charges with their ground state (28 atoms, 80 k-points, further k-points of its own for the field's response): 3.0 min on 16 vCPUs (AMD EPYC).", "pydefect, finite-size charge corrections, 12 runs: 2 to 3 s each on 4 vCPUs (AMD EPYC), summing to 31 s.", "Its runs, timed or not, include those on the perfect crystal, and the semilocal search for the defect's structures."]}}